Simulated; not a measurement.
{"formula": "CaO2", "space_group": "I4/mmm", "property": "core-level binding energy in X-ray photoemission", "of": {"line": "Ca 2p3/2"}, "method": {"name": "HSE06 without the valence electrons' spin–orbit coupling, with a core electron taken out of one atom in a supercell of 48 atoms, and the valence electrons relaxed (ΔSCF)", "program": "dft", "known_error": "In our tests without moments, this calculation in HSE06 missed 25 measured lines of B to Ti by 0.45 eV on average, mostly on the low side."}, "notes": ["The hole leaves the supercell charged. The DFT code adds 0.78 eV for its periodic images, with the electrons' permittivity of 3.1 to 3.3 that it gives in r²SCAN.", "Counted from the valence band's top, an energy tells as much of that top as of the atom's charge, and a spectrum that is counted from the Fermi level would lie higher.", "The energies are the calculation's own, with no measured line to set their scale. In the supercell, the DFT code's search for a lower state of the electrons was off. Satellites, vibrations and surfaces are left out.", "The remaining notes are on the crystal's structure and ground state.", "A real form can lie above another if it is made at high pressure or temperature. DFT can also misrank two forms, as r²SCAN puts rutile above anatase, and hcp Co above bcc.", "The gap in r²SCAN is typically 20 to 30% too narrow, by our tests."], "structure": {"cell": {"a": 3.268, "c": 6.735}, "sites": [["Ca", "2a", 0, 0, 0], ["O", "4e", 0, 0, 0.389]], "relaxed_in": "r²SCAN", "starting_structure": "a calculated one from the Materials Project"}, "values": {"binding_energy_from_the_valence_band_top_eV": 344.06, "counted_from": "the valence band's top"}, "ground_state": {"method": "r²SCAN", "program": "dft", "energy_above_hull_meV_per_atom": 80, "magnetic_order": "none"}, "notes_on_the_results": {"notes": ["The same calculation in plain r²SCAN gives 347.29 eV. Part of that difference is the core's own, and alike in all of the element's crystals.", "The remaining notes are on the crystal's structure and ground state.", "The crystal lies 80 meV per atom above another structure of this formula, one from OQMD in space group C2/c."]}, "run_times": {"this_property": ["HSE06 single point (3 atoms, 128 k-points): 5 s on 16 vCPUs (AMD EPYC).", "r²SCAN DFPT permittivity and Born charges with their ground state (3 atoms, 245 k-points, further k-points of its own for the field's response): 6 s on 4 vCPUs (AMD EPYC).", "pydefect, image-charge correction: 1 s on 4 vCPUs (Intel Xeon).", "HSE06 ΔSCF core-level binding energy from a ground state and a spin-polarised core-hole run (48 atoms, 2×2×2 k-mesh): 4.5 min on 16 vCPUs (AMD EPYC).", "r²SCAN single point (3 atoms, 128 k-points): 3 s on 4 vCPUs (AMD EPYC).", "r²SCAN ΔSCF core-level binding energy from a ground state and a spin-polarised core-hole run (48 atoms, 2×2×2 k-mesh): 20 s on 16 vCPUs (AMD EPYC).", "Together these used 80 vCPU-minutes."]}}